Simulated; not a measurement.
{"guest": "Sc", "face": "C54-TiSi₂(131)", "about": "Sc in place of Si, from the face inwards. That bears on whether it gathers at the face of a growing film of TiSi2, or is buried in it. The face was cut from the crystal with a = 4.81, b = 8.27, c = 8.54 Å, with Si and Ti outermost.", "method": "Plane-wave PAW DFT in VASP 6.6.1, with its usual datasets at 450 eV. rev-vdW-DF2 made the structures, from the proposals of the learned potential PET-MAD. RPBE, BEEF-vdW and r²SCAN+rVV10 are single points on those, with all lengths scaled to each one's own lattice. The face is an ideal one, in a small cell with no other defect, and energies are electronic unless they say otherwise. The slab is Ti20Si40, 9.8 Å thick with its lowest 18 atoms held, in a cell of 0.74 nm² by 23.3 Å. Its k-mesh is 3×2 shifted for structures and 4×4 shifted for energies, which are extrapolated from a Gaussian smearing of 0.2 eV, and have a dipole correction. The slab's runs have no spin, and each state was tested for a magnet from one start in rev-vdW-DF2. Against rev-vdW-DF2's, lengths are +0.7% in RPBE, -0.1% in BEEF-vdW, -0.4% in r²SCAN+rVV10. The guest is counted from solid Sc, and the atom that it replaces from solid Si, which needn't be in equilibrium with this compound.", "search": "One Si atom was replaced in each of 4 of its planes. At each site, PET-MAD relaxed 32 starts up to 1.5 Å off the site, and DFT the lowest one or two that stayed within 2.4 Å of it and left the other atoms on theirs. Any structure in which whole planes of the film had slid was set aside, even if lower, since these values are for the unfaulted film. The guest may be lower between the atoms, on top of the face, or where a neighbour has filled the site, none of which is sought here, and nor is any barrier.", "known_errors": ["Our check against measurements, mostly quoted ones, had only lone atoms in pure metals, with no halogen and only two on a lattice site. It added the interstitials' zero-point energies. For the deepest H's energy against the enthalpy of solution in the bulk, in 14 cases (H), rev-vdW-DF2 was off by a mean 0.11 eV (24% of their mean size), and by 21% in the changes between them, which met our mark. The first figure is 42% in RPBE, 52% in BEEF-vdW and 23% in r²SCAN+rVV10. For the face's state against the deepest, beside the enthalpy of segregation, in 15 cases (C, S, Si and H), rev-vdW-DF2 was off by a mean 0.29 eV (23% of their mean size), and by 56% in the changes between them, which missed our mark. The first figure is 25% in RPBE, 25% in BEEF-vdW and 30% in r²SCAN+rVV10. Those on a lattice site were off by 0.70 eV (50%) and 0.75 eV (79%), against measurements that we had marked beforehand as weak.", "In random samples, the differences between a case's states and tops moved by a mean 0.01 eV (1% of their mean size) and at most 0.10 eV, in 174 cases, with two more k-points each way in rev-vdW-DF2. Lone atoms' formation energies then moved by a mean 0.01 eV (1% of their mean size) and at most 0.14 eV, in 171 cases. The Bader charges' grid wasn't tested.", "Our DFT code, a second code with its own datasets, differed on the energies between states and tops by a mean 0.02 eV (1% of their mean size) and at most 0.14 eV, in 122 cases, and in r²SCAN+rVV10 by a mean 0.02 eV (1% of their mean size) and at most 0.15 eV, in 122 cases. It didn't repeat the formation energies.", "On lattice sites, a larger slab moved those differences in rev-vdW-DF2 by a mean 0.11 eV (13% of their mean size) and at most 0.53 eV, in 18 cases, and the formation energies by a mean 0.09 eV (5% of their mean size) and at most 0.59 eV, in 20 cases.", "Between the atoms, a larger slab moved those differences in rev-vdW-DF2 by a mean 0.08 eV (4% of their mean size) and at most 0.37 eV, in 9 cases, and the formation energies by a mean 0.05 eV (4% of their mean size) and at most 0.20 eV, in 9 cases.", "With three times the starts, on the same potential, 1 of 119 states and 1 of 15 tops were new or over 0.05 eV lower."], "sites": [{"site_under_the_outermost_atoms_Å": 0.0, "the_guest_lies": "in the site", "formation_energy_eV": {"rev-vdW-DF2": 0.58, "RPBE": 0.67, "BEEF-vdW": 0.61, "r²SCAN+rVV10": 0.66, "range": "0.09 eV, 14% of their mean size", "signs": "agree"}, "energy_over_that_at_4.6_Å_eV": {"rev-vdW-DF2": -0.39, "RPBE": -0.43, "BEEF-vdW": -0.45, "r²SCAN+rVV10": -0.4, "range": "0.06 eV, 14% of their mean size", "signs": "agree"}, "in_rev-vdW-DF2": {"move_off_the_site_Å": 0.5, "height_over_the_clean_face's_outermost_atoms_Å": 0.47, "nearest_neighbours_Å": {"Si": [2.7, 2.76, 3.03, 3.1], "Ti": [2.77, 2.77, 3.06, 3.1]}, "bader_charge_e": 0.96, "largest_move_of_a_film_atom_Å": 0.15, "it_and_its_neighbours_Å": "Sc 0.00 0.00 0.47; Si -2.65 -0.14 0.01; Si 1.49 -2.08 -0.58; Ti 0.95 2.36 -0.63; Ti -1.23 -2.21 -0.67; Si -1.74 2.28 -0.50; Ti 3.01 -0.08 -0.03; Ti -1.21 0.56 -2.32; Si 1.51 0.49 -2.19"}}, {"site_under_the_outermost_atoms_Å": 0.5, "the_guest_lies": "beside or over the vacancy, rather than in it", "formation_energy_eV": {"rev-vdW-DF2": -0.35, "RPBE": -0.28, "BEEF-vdW": -0.31, "r²SCAN+rVV10": -0.4, "range": "0.12 eV, 36% of their mean size", "signs": "agree"}, "energy_over_that_at_4.6_Å_eV": {"rev-vdW-DF2": -1.32, "RPBE": -1.37, "BEEF-vdW": -1.37, "r²SCAN+rVV10": -1.46, "range": "0.14 eV, 10% of their mean size", "signs": "agree"}, "in_rev-vdW-DF2": {"move_off_the_site_Å": 0.9, "height_over_the_clean_face's_outermost_atoms_Å": -0.02, "nearest_neighbours_Å": {"Si": [2.71, 2.73, 2.84, 2.93, 2.93], "Ti": [2.83, 3.09, 3.22]}, "bader_charge_e": 1.29, "largest_move_of_a_film_atom_Å": 1.22, "it_and_its_neighbours_Å": "Sc 0.00 0.00 -0.02; Si -0.87 -2.42 0.85; Si -2.59 0.73 -0.48; Ti 1.01 -1.14 -2.40; Si 2.34 -1.60 -0.07; Si -1.68 -1.13 -2.14; Si 1.44 2.55 -0.12; Ti -1.25 2.83 -0.04; Ti 3.10 0.67 -0.60"}}, {"site_under_the_outermost_atoms_Å": 2.8, "the_guest_lies": "in the site", "formation_energy_eV": {"rev-vdW-DF2": 0.88, "RPBE": 0.97, "BEEF-vdW": 0.98, "r²SCAN+rVV10": 0.96, "range": "0.10 eV, 11% of their mean size", "signs": "agree"}, "energy_over_that_at_4.6_Å_eV": {"rev-vdW-DF2": -0.08, "RPBE": -0.12, "BEEF-vdW": -0.08, "r²SCAN+rVV10": -0.1, "range": "0.04 eV, of values near zero", "signs": "agree"}, "in_rev-vdW-DF2": {"move_off_the_site_Å": 0.05, "height_over_the_clean_face's_outermost_atoms_Å": -2.8, "nearest_neighbours_Å": {"Si": [2.65, 2.65, 2.77, 2.79, 2.83, 3.02, 3.1, 3.15, 3.15], "Ti": [2.71, 2.74, 2.83, 2.86, 2.89]}, "bader_charge_e": 1.16, "largest_move_of_a_film_atom_Å": 0.25, "it_and_its_neighbours_Å": "Sc 0.00 0.00 -2.80; Si 1.44 2.16 -2.27; Si -0.82 -2.45 -2.21; Ti 0.71 -1.83 -4.66; Ti -1.48 2.23 -2.21; Si -2.77 0.08 -2.83; Si 1.36 0.59 -5.17; Si 1.28 -0.61 -0.35; Ti -1.46 -0.66 -0.47; Ti 2.86 0.02 -2.80; Ti -1.43 0.66 -5.23; Si -0.03 1.42 -0.13; Si 2.00 -2.31 -2.23; Si -0.01 2.65 -4.49; Si -2.01 -1.71 -4.52"}}, {"site_under_the_outermost_atoms_Å": 4.6, "the_guest_lies": "in the site", "formation_energy_eV": {"rev-vdW-DF2": 0.97, "RPBE": 1.09, "BEEF-vdW": 1.06, "r²SCAN+rVV10": 1.06, "range": "0.12 eV, 11% of their mean size", "signs": "agree"}, "in_rev-vdW-DF2": {"move_off_the_site_Å": 0.11, "height_over_the_clean_face's_outermost_atoms_Å": -4.47, "nearest_neighbours_Å": {"Si": [2.66, 2.66, 2.73, 2.79, 2.83, 3.08, 3.09, 3.15], "Ti": [2.67, 2.68, 2.83, 2.87, 2.97]}, "bader_charge_e": 1.14, "largest_move_of_a_film_atom_Å": 0.22, "it_and_its_neighbours_Å": "Sc 0.00 0.00 -4.47; Si 1.41 -2.13 -5.21; Si -0.85 1.86 -2.77; Ti 0.69 2.49 -5.18; Ti -1.45 -2.14 -5.20; Si 1.31 -0.65 -2.17; Si -2.79 -0.02 -4.58; Ti 2.83 -0.01 -4.56; Si 1.31 0.67 -6.89; Ti -1.51 -0.59 -2.11; Ti -1.45 0.66 -6.97; Si 1.97 1.74 -2.86; Si -0.07 -2.65 -2.87; Si -2.03 2.32 -5.11"}}], "doubts": ["Some of these results are doubtful; see the notes after them."], "notes_on_the_results": {"doubts": ["The state at 0.5 Å has one of the film's atoms 1.2 Å off its site, so its energy includes that rearrangement."]}, "run_times": ["rev-vdW-DF2 single points on a crystal at several volumes in VASP, 3 runs (2 to 6 atoms): 395 to 784 s each on 16 vCPUs (AMD EPYC).", "RPBE single points on a crystal at several volumes in VASP, 3 runs (2 to 6 atoms): 23 to 281 s each on 16 vCPUs (AMD EPYC).", "BEEF-vdW single points on a crystal at several volumes in VASP, 3 runs (2 to 6 atoms): 395 to 917 s each on 16 vCPUs (AMD EPYC).", "r²SCAN+rVV10 single points on a crystal at several volumes in VASP, 3 runs (2 to 6 atoms): 231 to 1,004 s each on 16 vCPUs (AMD EPYC).", "a search with the learned potential PET-MAD, 5 runs (60 atoms): 43 to 58 s each on 16 vCPUs (AMD EPYC, Intel Xeon).", "rev-vdW-DF2 relaxation of a slab in VASP, with the learned potential PET-MAD choosing the steps, 6 runs (60 atoms): 890 to 1,854 s each on 16 vCPUs (AMD EPYC, Intel Xeon).", "rev-vdW-DF2 single point on a slab in VASP, with Bader's charges by critic2, 5 runs (60 atoms): 597 to 3,042 s each on 16 vCPUs (AMD EPYC, Intel Xeon).", "RPBE, BEEF-vdW and r²SCAN+rVV10 single points on a slab in VASP, 5 runs (60 atoms): 2,307 to 5,972 s each on 16 vCPUs (AMD EPYC, Intel Xeon).", "rev-vdW-DF2 test for spin in VASP, 5 runs (60 atoms): 1,679 to 9,554 s each on 16 vCPUs (AMD EPYC, Intel Xeon)."]}